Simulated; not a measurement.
{"material": "amorphous Zn₀.₇Zr₀.₃O₀.₇₉N₀.₃₄ on GaN", "family": "amorphous insulators on GaN and silicon carbide", "design": {"channel": "GaN", "host": "Zn", "guest": "Zr", "share": 0.3, "nitrogen": 0.3}, "what": "one periodic stack of amorphous Zn₀.₇Zr₀.₃O₀.₇₉N₀.₃₄ and GaN(0001), with two interfaces", "formula": "Ga120Zn44Zr19H18N144O55", "method": "Quenched from the melt with the learned potential PET-MAD, and partly relaxed in r²SCAN with the channel's inner planes held. The barriers use this stack's line-up, HSE06 edges for the channel, and dielectric-dependent PBE0 edges for the vibrating glass. The channel is two mirrored halves, whose backs are capped with hydrogen and face each other across a gap.", "check_against_measurements": {"summary": "Barriers for holes were compared with 18 photoemission values from three groups, mostly of simple oxides on GaN. A change of insulator within one group's values was 0.63 eV off, against 1.03 eV for predicting no change, but among the metal oxides alone it was hardly better than predicting no change. Barriers for electrons failed the same check (1.6 eV off, no better than no change), and oxynitrides, the interface's own dipole and the other properties are unchecked.", "properties": {"barrier for holes": {"bar": "missed, with an error in a change of 0.63 eV, where 0.5 was allowed and predicting no change gives 1.03", "least_change_taken_as_resolved": "0.65 eV"}}, "failed": {"barrier for electrons": "an error in a change of 1.63 eV, against a bar of 0.50 and 1.60 for predicting no change"}}, "known_limit": "Against 12 measured cases on GaN and SiC, ten of this method's conduction edges were within about 0.8 eV, as often high as low. MgO's was about 3 eV too low, and that of an oxide of Al and Ti 1.5 eV too high. So a change in the barrier for electrons between insulators was no better than predicting none.", "caveats": ["By our own rule, a cell is partly crystallised if its cations' strongest Bragg peak is over half a perfect crystal's. Glassy ones have 0.15 to 0.4 of it, and some lie between.", "The hybrid's gaps of these glasses can miss those of real films by about 2 eV either way. Silica's is 9.9 eV against a measured 8.9 (Afanas'ev and Stesmans, 2000), and MgO's barriers on GaN are 2.3 eV for holes and 0.1 for electrons, against a measured 1.2 and 2.8 (Supardan and colleagues, 2019)."], "against_photoemission": "This very pair wasn't compared. In the check's ZnO on GaN, the barrier for holes is 0.71 eV below one group's measured value. Nitrogen moves the valence edge, and this design may miss by another amount.", "quench_ps": 13.8, "partly_crystallised": false, "strongest_bragg_peak_of_the_cations": 0.25, "barriers_ev": {"electrons": 0.126, "holes": -0.148}, "r2scan_gap_at_one_k_point_ev": 1.321, "largest_force_left_ev_angstrom": 0.096, "structure_from_learned_potential": {"lattice_angstrom": [[9.567, 5.524, 0.0], [-9.567, 5.524, 0.0], [0.0, 0.0, 49.245]], "sites_fractional": [["Ga", 0.0052, 0.5049, 0.5677], ["Ga", 0.1683, 0.839, 0.5712], ["Ga", 0.9969, 0.9993, 0.5693], ["Ga", 0.1686, 0.3367, 0.5708], ["Ga", 0.3368, 0.6699, 0.5686], ["Ga", 0.3352, 0.1694, 0.5694], ["Ga", 0.5023, 0.5035, 0.5684], ["Ga", 0.6682, 0.8361, 0.568], ["Ga", 0.5058, 0.0035, 0.5716], ["Ga", 0.664, 0.3362, 0.571], ["Ga", 0.8388, 0.6701, 0.5689], ["Ga", 0.8379, 0.1757, 0.5704], ["N", 0.1712, 0.674, 0.5566], ["N", 0.3367, 0.0033, 0.5574], ["N", 0.1659, 0.1685, 0.558], ["N", 0.3335, 0.5007, 0.5568], ["N", 0.5018, 0.8361, 0.5563], ["N", 0.4987, 0.3358, 0.5564], ["N", 0.6706, 0.6691, 0.5566], ["N", 0.8344, 0.0052, 0.5566], ["N", 0.6691, 0.1713, 0.557], ["N", 0.8349, 0.5019, 0.5568], ["N", 0.0026, 0.8369, 0.5564], ["N", 0.0062, 0.3382, 0.5564], ["Ga", 0.1674, 0.6682, 0.517], ["Ga", 0.3342, 0.0001, 0.5176], ["Ga", 0.1668, 0.1672, 0.5174], ["Ga", 0.3327, 0.4995, 0.5169], ["Ga", 0.5001, 0.8345, 0.5169], ["Ga", 0.5002, 0.3331, 0.5169], ["Ga", 0.6675, 0.667, 0.5167], ["Ga", 0.8337, 0.0012, 0.517], ["Ga", 0.6667, 0.167, 0.5176], ["Ga", 0.8328, 0.4995, 0.517], ["Ga", 0.0008, 0.8338, 0.5169], ["Ga", 0.0007, 0.3334, 0.5169], ["N", 0.0, 0.5, 0.504], ["N", 0.1667, 0.8333, 0.504], ["N", 0.0, 0.0, 0.504], ["N", 0.1667, 0.3333, 0.504], ["N", 0.3333, 0.6667, 0.504], ["N", 0.3333, 0.1667, 0.504], ["N", 0.5, 0.5, 0.504], ["N", 0.6667, 0.8333, 0.504], ["N", 0.5, 0.0, 0.504], ["N", 0.6667, 0.3333, 0.504], ["N", 0.8333, 0.6667, 0.504], ["N", 0.8333, 0.1667, 0.504], ["Ga", 0.0, 0.5, 0.4643], ["Ga", 0.1667, 0.8333, 0.4643], ["Ga", 0.0, 0.0, 0.4643], ["Ga", 0.1667, 0.3333, 0.4643], ["Ga", 0.3333, 0.6667, 0.4643], ["Ga", 0.3333, 0.1667, 0.4643], ["Ga", 0.5, 0.5, 0.4643], ["Ga", 0.6667, 0.8333, 0.4643], ["Ga", 0.5, 0.0, 0.4643], ["Ga", 0.6667, 0.3333, 0.4643], ["Ga", 0.8333, 0.6667, 0.4643], ["Ga", 0.8333, 0.1667, 0.4643], ["N", 0.1667, 0.6667, 0.4513], ["N", 0.3333, 1.0, 0.4513], ["N", 0.1667, 0.1667, 0.4513], ["N", 0.3333, 0.5, 0.4513], ["N", 0.5, 0.8333, 0.4513], ["N", 0.5, 0.3333, 0.4513], ["N", 0.6667, 0.6667, 0.4513], ["N", 0.8333, 1.0, 0.4513], ["N", 0.6667, 0.1667, 0.4513], ["N", 0.8333, 0.5, 0.4513], ["N", 0.0, 0.8333, 0.4513], ["N", 1.0, 0.3333, 0.4513], ["Ga", 0.1667, 0.6667, 0.4115], ["Ga", 0.3333, 1.0, 0.4115], ["Ga", 0.1667, 0.1667, 0.4115], ["Ga", 0.3333, 0.5, 0.4115], ["Ga", 0.5, 0.8333, 0.4115], ["Ga", 0.5, 0.3333, 0.4115], ["Ga", 0.6667, 0.6667, 0.4115], ["Ga", 0.8333, 1.0, 0.4115], ["Ga", 0.6667, 0.1667, 0.4115], ["Ga", 0.8333, 0.5, 0.4115], ["Ga", 0.0, 0.8333, 0.4115], ["Ga", 1.0, 0.3333, 0.4115], ["N", 0.0, 0.5, 0.3985], ["N", 0.1667, 0.8333, 0.3985], ["N", 0.0, 0.0, 0.3985], ["N", 0.1667, 0.3333, 0.3985], ["N", 0.3333, 0.6667, 0.3985], ["N", 0.3333, 0.1667, 0.3985], ["N", 0.5, 0.5, 0.3985], ["N", 0.6667, 0.8333, 0.3985], ["N", 0.5, 0.0, 0.3985], ["N", 0.6667, 0.3333, 0.3985], ["N", 0.8333, 0.6667, 0.3985], ["N", 0.8333, 0.1667, 0.3985], ["Ga", 0.0, 0.5, 0.3588], ["Ga", 0.1667, 0.8333, 0.3588], ["Ga", 0.0, 0.0, 0.3588], ["Ga", 0.1667, 0.3333, 0.3588], ["Ga", 0.3333, 0.6667, 0.3588], ["Ga", 0.3333, 0.1667, 0.3588], ["Ga", 0.5, 0.5, 0.3588], ["Ga", 0.6667, 0.8333, 0.3588], ["Ga", 0.5, 0.0, 0.3588], ["Ga", 0.6667, 0.3333, 0.3588], ["Ga", 0.8333, 0.6667, 0.3588], ["Ga", 0.8333, 0.1667, 0.3588], ["N", 0.1667, 0.6667, 0.3458], ["N", 0.3333, 1.0, 0.3458], ["N", 0.1667, 0.1667, 0.3458], ["N", 0.3333, 0.5, 0.3458], ["N", 0.5, 0.8333, 0.3458], ["N", 0.5, 0.3333, 0.3458], ["N", 0.6667, 0.6667, 0.3458], ["N", 0.8333, 1.0, 0.3458], ["N", 0.6667, 0.1667, 0.3458], ["N", 0.8333, 0.5, 0.3458], ["N", 0.0, 0.8333, 0.3458], ["N", 1.0, 0.3333, 0.3458], ["H", 0.3333, 1.0, 0.3251], ["H", 0.1667, 0.1667, 0.3251], ["H", 0.3333, 0.5, 0.3251], ["H", 0.5, 0.8333, 0.3251], ["H", 0.6667, 0.6667, 0.3251], ["H", 0.6667, 0.1667, 0.3251], ["H", 0.8333, 0.5, 0.3251], ["H", 0.0, 0.8333, 0.3251], ["H", 1.0, 0.3333, 0.3251], ["Ga", 0.9956, 0.4958, 0.9982], ["Ga", 0.1609, 0.8304, 0.0023], ["Ga", 0.9965, 0.997, 0.9995], ["Ga", 0.1625, 0.3285, 0.0016], ["Ga", 0.3301, 0.6622, 0.0002], ["Ga", 0.33, 0.1666, 0.0011], ["Ga", 0.4954, 0.4936, 0.0008], ["Ga", 0.6594, 0.8279, 0.9992], ["Ga", 0.4927, 0.9984, 0.0008], ["Ga", 0.6656, 0.3341, 0.9983], ["Ga", 0.8315, 0.6663, 0.9991], ["Ga", 0.8239, 0.1558, 0.0004], ["N", 0.1636, 0.6617, 0.0125], ["N", 0.329, 0.9986, 0.0138], ["N", 0.1624, 0.1634, 0.0135], ["N", 0.3297, 0.4971, 0.0132], ["N", 0.4956, 0.8314, 0.0123], ["N", 0.4989, 0.3303, 0.0133], ["N", 0.6611, 0.6638, 0.0125], ["N", 0.8261, 0.9918, 0.0128], ["N", 0.6613, 0.1639, 0.012], ["N", 0.8322, 0.4986, 0.0126], ["N", 0.9957, 0.8318, 0.0139], ["N", 0.9924, 0.3272, 0.0123], ["Ga", 0.1658, 0.6652, 0.0526], ["Ga", 0.333, 0.0001, 0.0532], ["Ga", 0.166, 0.1657, 0.053], ["Ga", 0.3333, 0.4998, 0.053], ["Ga", 0.5, 0.8331, 0.0526], ["Ga", 0.5006, 0.3331, 0.0528], ["Ga", 0.6667, 0.6667, 0.0524], ["Ga", 0.8326, 0.9987, 0.0526], ["Ga", 0.6662, 0.1672, 0.0523], ["Ga", 0.8335, 0.5, 0.0521], ["Ga", 0.9988, 0.833, 0.053], ["Ga", 0.9987, 0.3331, 0.0524], ["N", 0.0, 0.5, 0.0657], ["N", 0.1667, 0.8333, 0.0657], ["N", 0.0, 0.0, 0.0657], ["N", 0.1667, 0.3333, 0.0657], ["N", 0.3333, 0.6667, 0.0657], ["N", 0.3333, 0.1667, 0.0657], ["N", 0.5, 0.5, 0.0657], ["N", 0.6667, 0.8333, 0.0657], ["N", 0.5, 0.0, 0.0657], ["N", 0.6667, 0.3333, 0.0657], ["N", 0.8333, 0.6667, 0.0657], ["N", 0.8333, 0.1667, 0.0657], ["Ga", 0.0, 0.5, 0.1055], ["Ga", 0.1667, 0.8333, 0.1055], ["Ga", 0.0, 0.0, 0.1055], ["Ga", 0.1667, 0.3333, 0.1055], ["Ga", 0.3333, 0.6667, 0.1055], ["Ga", 0.3333, 0.1667, 0.1055], ["Ga", 0.5, 0.5, 0.1055], ["Ga", 0.6667, 0.8333, 0.1055], ["Ga", 0.5, 0.0, 0.1055], ["Ga", 0.6667, 0.3333, 0.1055], ["Ga", 0.8333, 0.6667, 0.1055], ["Ga", 0.8333, 0.1667, 0.1055], ["N", 0.1667, 0.6667, 0.1185], ["N", 0.3333, 1.0, 0.1185], ["N", 0.1667, 0.1667, 0.1185], ["N", 0.3333, 0.5, 0.1185], ["N", 0.5, 0.8333, 0.1185], ["N", 0.5, 0.3333, 0.1185], ["N", 0.6667, 0.6667, 0.1185], ["N", 0.8333, 1.0, 0.1185], ["N", 0.6667, 0.1667, 0.1185], ["N", 0.8333, 0.5, 0.1185], ["N", 0.0, 0.8333, 0.1185], ["N", 1.0, 0.3333, 0.1185], ["Ga", 0.1667, 0.6667, 0.1582], ["Ga", 0.3333, 1.0, 0.1582], ["Ga", 0.1667, 0.1667, 0.1582], ["Ga", 0.3333, 0.5, 0.1582], ["Ga", 0.5, 0.8333, 0.1582], ["Ga", 0.5, 0.3333, 0.1582], ["Ga", 0.6667, 0.6667, 0.1582], ["Ga", 0.8333, 1.0, 0.1582], ["Ga", 0.6667, 0.1667, 0.1582], ["Ga", 0.8333, 0.5, 0.1582], ["Ga", 0.0, 0.8333, 0.1582], ["Ga", 1.0, 0.3333, 0.1582], ["N", 0.0, 0.5, 0.1712], ["N", 0.1667, 0.8333, 0.1712], ["N", 0.0, 0.0, 0.1712], ["N", 0.1667, 0.3333, 0.1712], ["N", 0.3333, 0.6667, 0.1712], ["N", 0.3333, 0.1667, 0.1712], ["N", 0.5, 0.5, 0.1712], ["N", 0.6667, 0.8333, 0.1712], ["N", 0.5, 0.0, 0.1712], ["N", 0.6667, 0.3333, 0.1712], ["N", 0.8333, 0.6667, 0.1712], ["N", 0.8333, 0.1667, 0.1712], ["Ga", 0.0, 0.5, 0.211], ["Ga", 0.1667, 0.8333, 0.211], ["Ga", 0.0, 0.0, 0.211], ["Ga", 0.1667, 0.3333, 0.211], ["Ga", 0.3333, 0.6667, 0.211], ["Ga", 0.3333, 0.1667, 0.211], ["Ga", 0.5, 0.5, 0.211], ["Ga", 0.6667, 0.8333, 0.211], ["Ga", 0.5, 0.0, 0.211], ["Ga", 0.6667, 0.3333, 0.211], ["Ga", 0.8333, 0.6667, 0.211], ["Ga", 0.8333, 0.1667, 0.211], ["N", 0.1667, 0.6667, 0.224], ["N", 0.3333, 1.0, 0.224], ["N", 0.1667, 0.1667, 0.224], ["N", 0.3333, 0.5, 0.224], ["N", 0.5, 0.8333, 0.224], ["N", 0.5, 0.3333, 0.224], ["N", 0.6667, 0.6667, 0.224], ["N", 0.8333, 1.0, 0.224], ["N", 0.6667, 0.1667, 0.224], ["N", 0.8333, 0.5, 0.224], ["N", 0.0, 0.8333, 0.224], ["N", 1.0, 0.3333, 0.224], ["H", 0.3333, 1.0, 0.2447], ["H", 0.1667, 0.1667, 0.2447], ["H", 0.3333, 0.5, 0.2447], ["H", 0.5, 0.8333, 0.2447], ["H", 0.6667, 0.6667, 0.2447], ["H", 0.6667, 0.1667, 0.2447], ["H", 0.8333, 0.5, 0.2447], ["H", 0.0, 0.8333, 0.2447], ["H", 1.0, 0.3333, 0.2447], ["N", 0.4002, 0.0953, 0.8566], ["Zn", 0.0227, 0.0707, 0.7236], ["Zn", 0.4981, 0.831, 0.6239], ["N", 0.8393, 0.944, 0.7121], ["N", 0.8236, 0.8603, 0.9074], ["Zn", 0.8134, 0.0109, 0.6204], ["Zn", 0.7741, 0.1779, 0.8038], ["Zn", 0.5896, 0.6211, 0.7732], ["Zr", 0.7624, 0.6406, 0.8912], ["O", 0.5338, 0.9995, 0.7579], ["N", 0.1248, 0.7799, 0.8518], ["O", 0.8188, 0.0928, 0.7722], ["N", 0.7428, 0.5499, 0.8505], ["Zr", 0.6855, 0.7925, 0.6807], ["O", 0.16, 0.833, 0.9647], ["Zn", 0.1617, 0.2712, 0.8945], ["Zr", 0.11, 0.3848, 0.7242], ["Zn", 0.0162, 0.4278, 0.8135], ["Zn", 0.4817, 0.056, 0.8261], ["N", 0.1667, 0.3693, 0.7645], ["N", 0.6327, 0.2226, 0.8104], ["N", 0.9785, 0.5746, 0.8057], ["Zn", 0.678, 0.6759, 0.6226], ["O", 0.23, 0.561, 0.8151], ["Zn", 0.326, 0.4789, 0.9459], ["Zn", 0.4724, 0.707, 0.7291], ["O", 0.8982, 0.2365, 0.724], ["O", 0.4023, 0.0887, 0.6732], ["O", 0.199, 0.2373, 0.8105], ["Zn", 0.5197, 0.3255, 0.94], ["O", 0.6014, 0.6901, 0.8724], ["N", 0.1619, 0.8425, 0.6103], ["Zn", 0.2309, 0.2171, 0.6765], ["O", 0.5243, 0.651, 0.8096], ["O", 0.4048, 0.4266, 0.8453], ["Zn", 0.8333, 0.493, 0.6198], ["O", 0.6753, 0.3471, 0.961], ["O", 0.7194, 0.3822, 0.7559], ["O", 0.6681, 0.8319, 0.606], ["Zr", 0.8247, 0.3095, 0.6898], ["O", 0.524, 0.6793, 0.6525], ["Zn", 0.6911, 0.384, 0.8309], ["Zn", 0.2084, 0.9453, 0.6781], ["Zn", 0.8857, 0.599, 0.6759], ["Zr", 0.4727, 0.8442, 0.9385], ["O", 0.9275, 0.6351, 0.9058], ["O", 0.0375, 0.501, 0.7033], ["O", 0.9838, 0.9886, 0.6079], ["Zr", 0.2056, 0.674, 0.6841], ["O", 0.3734, 0.1272, 0.7602], ["O", 0.4255, 0.8679, 0.8163], ["Zn", 0.8445, 0.5165, 0.9473], ["O", 0.017, 0.5134, 0.6055], ["O", 0.0978, 0.0786, 0.7594], ["O", 0.3291, 0.1701, 0.6081], ["N", 0.6065, 0.7975, 0.7579], ["O", 0.9918, 0.9963, 0.9624], ["Zr", 0.0318, 0.1852, 0.7825], ["O", 0.5032, 0.5137, 0.6066], ["Zn", 0.6743, 0.1833, 0.6203], ["O", 0.4531, 0.1506, 0.9172], ["Zn", 0.1576, 0.1518, 0.6239], ["O", 0.2776, 0.8509, 0.7121], ["N", 0.6558, 0.3439, 0.6093], ["Zn", 0.8271, 0.9633, 0.9429], ["O", 0.2999, 0.4462, 0.9077], ["O", 0.6092, 0.5061, 0.9138], ["O", 0.3105, 0.5695, 0.7099], ["N", 0.137, 0.1252, 0.8687], ["Zn", 0.1556, 0.6633, 0.9473], ["Zr", 0.3399, 0.9392, 0.7492], ["O", 0.3741, 0.8203, 0.6602], ["N", 0.8289, 0.6722, 0.961], ["Zr", 0.3098, 0.2666, 0.7482], ["O", 0.6344, 0.8203, 0.9589], ["Zr", 0.2963, 0.0092, 0.9397], ["Zn", 0.5211, 0.2939, 0.682], ["Zn", 0.3446, 0.0029, 0.6196], ["Zr", 0.2074, 0.7298, 0.8142], ["O", 0.4615, 0.9777, 0.9622], ["O", 0.902, 0.443, 0.653], ["Zn", 0.1974, 0.9765, 0.8572], ["Zr", 0.0052, 0.8399, 0.6351], ["O", 0.8073, 0.7364, 0.6575], ["Zn", 0.5296, 0.8266, 0.7908], ["N", 0.5118, 0.0026, 0.6106], ["O", 0.8492, 0.6767, 0.6078], ["N", 0.4549, 0.3352, 0.7172], ["N", 0.4503, 0.4256, 0.7734], ["Zn", 0.4953, 0.3381, 0.6253], ["O", 0.3388, 0.6603, 0.6067], ["O", 0.99, 0.2402, 0.9093], ["O", 0.2212, 0.8089, 0.7771], ["N", 0.0956, 0.0362, 0.6598], ["O", 0.61, 0.6338, 0.71], ["N", 0.7334, 0.4402, 0.6936], ["Zr", 0.3576, 0.5116, 0.6351], ["Zn", 0.4161, 0.4705, 0.6958], ["O", 0.6434, 0.1345, 0.7097], ["O", 0.198, 0.5336, 0.6523], ["O", 0.1262, 0.9322, 0.9144], ["Zn", 0.4846, 0.0604, 0.8869], ["Zn", 0.6124, 0.6049, 0.8364], ["O", 0.9675, 0.2514, 0.6691], ["Zn", 0.1166, 0.7629, 0.8924], ["O", 0.7771, 0.6479, 0.7576], ["Zn", 0.9357, 0.0634, 0.6742], ["O", 0.8232, 0.1324, 0.9623], ["O", 0.176, 0.3388, 0.6114], ["Zn", 0.1824, 0.6844, 0.6217], ["N", 0.8569, 0.1938, 0.6089], ["Zn", 0.0016, 0.9876, 0.8931], ["Zn", 0.0546, 0.1855, 0.8424], ["O", 0.484, 0.4817, 0.9629], ["Zn", 0.3598, 0.2428, 0.8528], ["O", 0.3373, 0.66, 0.9608], ["Zn", 0.4364, 0.5214, 0.8813], ["O", 0.3338, 0.1669, 0.9636], ["Zr", 0.712, 0.0322, 0.7349], ["N", 0.0755, 0.746, 0.6667], ["N", 0.9519, 0.2377, 0.8204], ["O", 0.563, 0.9463, 0.9025], ["Zn", 0.5654, 0.2316, 0.7742], ["O", 0.568, 0.8724, 0.7032], ["Zr", 0.6543, 0.4747, 0.728], ["Zn", 0.8563, 0.5415, 0.7766], ["N", 0.3952, 0.3708, 0.6586], ["Zr", 0.0019, 0.3532, 0.6333], ["Zr", 0.3297, 0.4461, 0.8031], ["Zn", 0.653, 0.6388, 0.9483], ["O", 0.2833, 0.8005, 0.9199], ["Zr", 0.5351, 0.0059, 0.6765], ["Zn", 0.9369, 0.6463, 0.8389], ["N", 0.1756, 0.2509, 0.7118], ["O", 0.7383, 0.9663, 0.658], ["Zr", 0.9831, 0.2997, 0.9454], ["N", 0.0002, 0.4899, 0.9584], ["Zn", 0.9857, 0.8307, 0.9454], ["Zn", 0.6733, 0.8706, 0.8896], ["O", 0.6815, 0.1851, 0.6602], ["O", 0.1592, 0.3342, 0.9637], ["Zn", 0.7796, 0.8032, 0.74]]}, "structure_after_r2scan": {"lattice_angstrom": [[9.567, 5.524, 0.0], [-9.567, 5.524, 0.0], [0.0, 0.0, 49.245]], "sites_fractional": [["Ga", 0.0059, 0.5038, 0.5683], ["Ga", 0.1679, 0.8362, 0.5712], ["Ga", 0.9986, 0.9981, 0.5692], ["Ga", 0.1702, 0.3362, 0.5713], ["Ga", 0.3382, 0.6694, 0.5693], ["Ga", 0.3364, 0.1692, 0.5694], ["Ga", 0.5033, 0.503, 0.5688], ["Ga", 0.6686, 0.835, 0.5684], ["Ga", 0.5072, 0.0026, 0.5711], ["Ga", 0.6646, 0.3339, 0.5717], ["Ga", 0.8388, 0.6688, 0.5693], ["Ga", 0.8385, 0.1749, 0.5708], ["N", 0.1722, 0.6722, 0.5568], ["N", 0.3365, 0.0021, 0.5573], ["N", 0.1671, 0.1684, 0.5579], ["N", 0.3346, 0.5002, 0.557], ["N", 0.5026, 0.8347, 0.5562], ["N", 0.5006, 0.3357, 0.5565], ["N", 0.6714, 0.6682, 0.5566], ["N", 0.8356, 0.0044, 0.5568], ["N", 0.6706, 0.1712, 0.5569], ["N", 0.8355, 0.5005, 0.5571], ["N", 0.0028, 0.8351, 0.5563], ["N", 0.0076, 0.3377, 0.5566], ["Ga", 0.1677, 0.6681, 0.5172], ["Ga", 0.3339, 0.9999, 0.5177], ["Ga", 0.1668, 0.1673, 0.5175], ["Ga", 0.3329, 0.4996, 0.5172], ["Ga", 0.5001, 0.8341, 0.517], ["Ga", 0.5006, 0.3334, 0.5171], ["Ga", 0.6675, 0.6669, 0.5169], ["Ga", 0.8337, 0.0012, 0.5172], ["Ga", 0.667, 0.1673, 0.5176], ["Ga", 0.8328, 0.4993, 0.5174], ["Ga", 0.0007, 0.8335, 0.517], ["Ga", 0.001, 0.3334, 0.5172], ["N", 0.0, 0.5, 0.504], ["N", 0.1667, 0.8333, 0.504], ["N", 0.0, 0.0, 0.504], ["N", 0.1667, 0.3333, 0.504], ["N", 0.3333, 0.6667, 0.504], ["N", 0.3333, 0.1667, 0.504], ["N", 0.5, 0.5, 0.504], ["N", 0.6667, 0.8333, 0.504], ["N", 0.5, 0.0, 0.504], ["N", 0.6667, 0.3333, 0.504], ["N", 0.8333, 0.6667, 0.504], ["N", 0.8333, 0.1667, 0.504], ["Ga", 0.0, 0.5, 0.4643], ["Ga", 0.1667, 0.8333, 0.4643], ["Ga", 0.0, 0.0, 0.4643], ["Ga", 0.1667, 0.3333, 0.4643], ["Ga", 0.3333, 0.6667, 0.4643], ["Ga", 0.3333, 0.1667, 0.4643], ["Ga", 0.5, 0.5, 0.4643], ["Ga", 0.6667, 0.8333, 0.4643], ["Ga", 0.5, 0.0, 0.4643], ["Ga", 0.6667, 0.3333, 0.4643], ["Ga", 0.8333, 0.6667, 0.4643], ["Ga", 0.8333, 0.1667, 0.4643], ["N", 0.1667, 0.6667, 0.4513], ["N", 0.3333, 1.0, 0.4513], ["N", 0.1667, 0.1667, 0.4513], ["N", 0.3333, 0.5, 0.4513], ["N", 0.5, 0.8333, 0.4513], ["N", 0.5, 0.3333, 0.4513], ["N", 0.6667, 0.6667, 0.4513], ["N", 0.8333, 1.0, 0.4513], ["N", 0.6667, 0.1667, 0.4513], ["N", 0.8333, 0.5, 0.4513], ["N", 0.0, 0.8333, 0.4513], ["N", 1.0, 0.3333, 0.4513], ["Ga", 0.1667, 0.6667, 0.4115], ["Ga", 0.3333, 1.0, 0.4115], ["Ga", 0.1667, 0.1667, 0.4115], ["Ga", 0.3333, 0.5, 0.4115], ["Ga", 0.5, 0.8333, 0.4115], ["Ga", 0.5, 0.3333, 0.4115], ["Ga", 0.6667, 0.6667, 0.4115], ["Ga", 0.8333, 1.0, 0.4115], ["Ga", 0.6667, 0.1667, 0.4115], ["Ga", 0.8333, 0.5, 0.4115], ["Ga", 0.0, 0.8333, 0.4115], ["Ga", 1.0, 0.3333, 0.4115], ["N", 0.0, 0.5, 0.3985], ["N", 0.1667, 0.8333, 0.3985], ["N", 0.0, 0.0, 0.3985], ["N", 0.1667, 0.3333, 0.3985], ["N", 0.3333, 0.6667, 0.3985], ["N", 0.3333, 0.1667, 0.3985], ["N", 0.5, 0.5, 0.3985], ["N", 0.6667, 0.8333, 0.3985], ["N", 0.5, 0.0, 0.3985], ["N", 0.6667, 0.3333, 0.3985], ["N", 0.8333, 0.6667, 0.3985], ["N", 0.8333, 0.1667, 0.3985], ["Ga", 0.0, 0.5, 0.3588], ["Ga", 0.1667, 0.8333, 0.3588], ["Ga", 0.0, 0.0, 0.3588], ["Ga", 0.1667, 0.3333, 0.3588], ["Ga", 0.3333, 0.6667, 0.3588], ["Ga", 0.3333, 0.1667, 0.3588], ["Ga", 0.5, 0.5, 0.3588], ["Ga", 0.6667, 0.8333, 0.3588], ["Ga", 0.5, 0.0, 0.3588], ["Ga", 0.6667, 0.3333, 0.3588], ["Ga", 0.8333, 0.6667, 0.3588], ["Ga", 0.8333, 0.1667, 0.3588], ["N", 0.1667, 0.6667, 0.3458], ["N", 0.3333, 1.0, 0.3458], ["N", 0.1667, 0.1667, 0.3458], ["N", 0.3333, 0.5, 0.3458], ["N", 0.5, 0.8333, 0.3458], ["N", 0.5, 0.3333, 0.3458], ["N", 0.6667, 0.6667, 0.3458], ["N", 0.8333, 1.0, 0.3458], ["N", 0.6667, 0.1667, 0.3458], ["N", 0.8333, 0.5, 0.3458], ["N", 0.0, 0.8333, 0.3458], ["N", 1.0, 0.3333, 0.3458], ["H", 0.3333, 1.0, 0.3251], ["H", 0.1667, 0.1667, 0.3251], ["H", 0.3333, 0.5, 0.3251], ["H", 0.5, 0.8333, 0.3251], ["H", 0.6667, 0.6667, 0.3251], ["H", 0.6667, 0.1667, 0.3251], ["H", 0.8333, 0.5, 0.3251], ["H", 0.0, 0.8333, 0.3251], ["H", 1.0, 0.3333, 0.3251], ["Ga", 0.9971, 0.4975, 0.9983], ["Ga", 0.163, 0.832, 0.0022], ["Ga", 0.9989, 0.9983, 0.9996], ["Ga", 0.1633, 0.3292, 0.0012], ["Ga", 0.332, 0.6635, 0.0003], ["Ga", 0.3315, 0.1676, 0.001], ["Ga", 0.4961, 0.4936, 0.0009], ["Ga", 0.6609, 0.8285, 0.9991], ["Ga", 0.4944, 0.9995, 0.0006], ["Ga", 0.6678, 0.3356, 0.9981], ["Ga", 0.8332, 0.6678, 0.999], ["Ga", 0.8256, 0.1564, 0.0001], ["N", 0.1654, 0.6632, 0.0127], ["N", 0.3309, 0.9999, 0.0138], ["N", 0.1641, 0.1648, 0.0135], ["N", 0.3305, 0.4975, 0.0132], ["N", 0.4975, 0.8328, 0.0124], ["N", 0.5007, 0.3311, 0.0133], ["N", 0.662, 0.6643, 0.0125], ["N", 0.8278, 0.9925, 0.0128], ["N", 0.6632, 0.1651, 0.0119], ["N", 0.8336, 0.5001, 0.0127], ["N", 0.9977, 0.833, 0.0139], ["N", 0.9935, 0.3277, 0.0123], ["Ga", 0.166, 0.6655, 0.0526], ["Ga", 0.3332, 0.0003, 0.0531], ["Ga", 0.1661, 0.166, 0.0529], ["Ga", 0.3332, 0.4998, 0.0529], ["Ga", 0.5002, 0.8334, 0.0526], ["Ga", 0.5009, 0.3331, 0.0527], ["Ga", 0.6667, 0.6668, 0.0523], ["Ga", 0.8327, 0.9987, 0.0525], ["Ga", 0.6664, 0.1673, 0.0522], ["Ga", 0.8335, 0.5002, 0.0521], ["Ga", 0.999, 0.8332, 0.0529], ["Ga", 0.9988, 0.333, 0.0523], ["N", 0.0, 0.5, 0.0657], ["N", 0.1667, 0.8333, 0.0657], ["N", 0.0, 0.0, 0.0657], ["N", 0.1667, 0.3333, 0.0657], ["N", 0.3333, 0.6667, 0.0657], ["N", 0.3333, 0.1667, 0.0657], ["N", 0.5, 0.5, 0.0657], ["N", 0.6667, 0.8333, 0.0657], ["N", 0.5, 0.0, 0.0657], ["N", 0.6667, 0.3333, 0.0657], ["N", 0.8333, 0.6667, 0.0657], ["N", 0.8333, 0.1667, 0.0657], ["Ga", 0.0, 0.5, 0.1055], ["Ga", 0.1667, 0.8333, 0.1055], ["Ga", 0.0, 0.0, 0.1055], ["Ga", 0.1667, 0.3333, 0.1055], ["Ga", 0.3333, 0.6667, 0.1055], ["Ga", 0.3333, 0.1667, 0.1055], ["Ga", 0.5, 0.5, 0.1055], ["Ga", 0.6667, 0.8333, 0.1055], ["Ga", 0.5, 0.0, 0.1055], ["Ga", 0.6667, 0.3333, 0.1055], ["Ga", 0.8333, 0.6667, 0.1055], ["Ga", 0.8333, 0.1667, 0.1055], ["N", 0.1667, 0.6667, 0.1185], ["N", 0.3333, 1.0, 0.1185], ["N", 0.1667, 0.1667, 0.1185], ["N", 0.3333, 0.5, 0.1185], ["N", 0.5, 0.8333, 0.1185], ["N", 0.5, 0.3333, 0.1185], ["N", 0.6667, 0.6667, 0.1185], ["N", 0.8333, 1.0, 0.1185], ["N", 0.6667, 0.1667, 0.1185], ["N", 0.8333, 0.5, 0.1185], ["N", 0.0, 0.8333, 0.1185], ["N", 1.0, 0.3333, 0.1185], ["Ga", 0.1667, 0.6667, 0.1582], ["Ga", 0.3333, 1.0, 0.1582], ["Ga", 0.1667, 0.1667, 0.1582], ["Ga", 0.3333, 0.5, 0.1582], ["Ga", 0.5, 0.8333, 0.1582], ["Ga", 0.5, 0.3333, 0.1582], ["Ga", 0.6667, 0.6667, 0.1582], ["Ga", 0.8333, 1.0, 0.1582], ["Ga", 0.6667, 0.1667, 0.1582], ["Ga", 0.8333, 0.5, 0.1582], ["Ga", 0.0, 0.8333, 0.1582], ["Ga", 1.0, 0.3333, 0.1582], ["N", 0.0, 0.5, 0.1712], ["N", 0.1667, 0.8333, 0.1712], ["N", 0.0, 0.0, 0.1712], ["N", 0.1667, 0.3333, 0.1712], ["N", 0.3333, 0.6667, 0.1712], ["N", 0.3333, 0.1667, 0.1712], ["N", 0.5, 0.5, 0.1712], ["N", 0.6667, 0.8333, 0.1712], ["N", 0.5, 0.0, 0.1712], ["N", 0.6667, 0.3333, 0.1712], ["N", 0.8333, 0.6667, 0.1712], ["N", 0.8333, 0.1667, 0.1712], ["Ga", 0.0, 0.5, 0.211], ["Ga", 0.1667, 0.8333, 0.211], ["Ga", 0.0, 0.0, 0.211], ["Ga", 0.1667, 0.3333, 0.211], ["Ga", 0.3333, 0.6667, 0.211], ["Ga", 0.3333, 0.1667, 0.211], ["Ga", 0.5, 0.5, 0.211], ["Ga", 0.6667, 0.8333, 0.211], ["Ga", 0.5, 0.0, 0.211], ["Ga", 0.6667, 0.3333, 0.211], ["Ga", 0.8333, 0.6667, 0.211], ["Ga", 0.8333, 0.1667, 0.211], ["N", 0.1667, 0.6667, 0.224], ["N", 0.3333, 1.0, 0.224], ["N", 0.1667, 0.1667, 0.224], ["N", 0.3333, 0.5, 0.224], ["N", 0.5, 0.8333, 0.224], ["N", 0.5, 0.3333, 0.224], ["N", 0.6667, 0.6667, 0.224], ["N", 0.8333, 1.0, 0.224], ["N", 0.6667, 0.1667, 0.224], ["N", 0.8333, 0.5, 0.224], ["N", 0.0, 0.8333, 0.224], ["N", 1.0, 0.3333, 0.224], ["H", 0.3333, 1.0, 0.2447], ["H", 0.1667, 0.1667, 0.2447], ["H", 0.3333, 0.5, 0.2447], ["H", 0.5, 0.8333, 0.2447], ["H", 0.6667, 0.6667, 0.2447], ["H", 0.6667, 0.1667, 0.2447], ["H", 0.8333, 0.5, 0.2447], ["H", 0.0, 0.8333, 0.2447], ["H", 1.0, 0.3333, 0.2447], ["N", 0.4137, 0.1034, 0.857], ["Zn", 0.0369, 0.0763, 0.7254], ["Zn", 0.5027, 0.8349, 0.6254], ["N", 0.8543, 0.9476, 0.7137], ["N", 0.8368, 0.87, 0.9079], ["Zn", 0.8236, 0.0128, 0.6198], ["Zn", 0.7814, 0.1881, 0.8029], ["Zn", 0.6039, 0.6161, 0.7749], ["Zr", 0.7723, 0.6489, 0.8924], ["O", 0.5434, 0.9793, 0.7601], ["N", 0.1392, 0.7862, 0.8532], ["O", 0.8347, 0.0995, 0.7735], ["N", 0.7577, 0.5636, 0.8525], ["Zr", 0.6996, 0.7961, 0.6816], ["O", 0.1647, 0.8361, 0.9648], ["Zn", 0.1678, 0.2847, 0.8945], ["Zr", 0.1282, 0.3891, 0.7253], ["Zn", 0.0259, 0.4317, 0.8168], ["Zn", 0.4971, 0.0643, 0.8262], ["N", 0.1921, 0.3763, 0.7659], ["N", 0.6453, 0.2385, 0.812], ["N", 0.9949, 0.5818, 0.8081], ["Zn", 0.6823, 0.678, 0.624], ["O", 0.2426, 0.5621, 0.8177], ["Zn", 0.3276, 0.482, 0.9464], ["Zn", 0.4912, 0.7082, 0.7303], ["O", 0.9173, 0.2383, 0.7247], ["O", 0.4016, 0.0974, 0.6789], ["O", 0.2082, 0.2433, 0.813], ["Zn", 0.5224, 0.3295, 0.9402], ["O", 0.6128, 0.7009, 0.8734], ["N", 0.1607, 0.8373, 0.6104], ["Zn", 0.2482, 0.2159, 0.6777], ["O", 0.5342, 0.6537, 0.8104], ["O", 0.417, 0.4334, 0.8476], ["Zn", 0.8335, 0.4903, 0.621], ["O", 0.6794, 0.352, 0.9609], ["O", 0.7354, 0.3871, 0.7583], ["O", 0.6711, 0.832, 0.606], ["Zr", 0.8312, 0.297, 0.6906], ["O", 0.5361, 0.6835, 0.6527], ["Zn", 0.7044, 0.3934, 0.8344], ["Zn", 0.2096, 0.9463, 0.677], ["Zn", 0.8961, 0.5955, 0.6765], ["Zr", 0.4781, 0.8467, 0.9386], ["O", 0.9333, 0.6353, 0.9073], ["O", 0.0559, 0.504, 0.7039], ["O", 0.9912, 0.9869, 0.6075], ["Zr", 0.2198, 0.6772, 0.6856], ["O", 0.3887, 0.1293, 0.7614], ["O", 0.4405, 0.8748, 0.8171], ["Zn", 0.8507, 0.5222, 0.9469], ["O", 0.0186, 0.5117, 0.6061], ["O", 0.1118, 0.0844, 0.7615], ["O", 0.3333, 0.1706, 0.6078], ["N", 0.6249, 0.7913, 0.7591], ["O", 0.9989, 0.9999, 0.9626], ["Zr", 0.049, 0.1941, 0.7842], ["O", 0.506, 0.514, 0.6068], ["Zn", 0.6732, 0.1757, 0.6226], ["O", 0.4594, 0.155, 0.9174], ["Zn", 0.1632, 0.1524, 0.624], ["O", 0.3163, 0.8577, 0.7131], ["N", 0.6574, 0.3386, 0.6101], ["Zn", 0.8319, 0.9633, 0.9435], ["O", 0.3058, 0.4592, 0.9081], ["O", 0.6107, 0.512, 0.9139], ["O", 0.3289, 0.5726, 0.7103], ["N", 0.1508, 0.1369, 0.8702], ["Zn", 0.1611, 0.6669, 0.9479], ["Zr", 0.358, 0.9418, 0.7517], ["O", 0.3888, 0.8279, 0.6609], ["N", 0.8321, 0.6764, 0.961], ["Zr", 0.3259, 0.2688, 0.75], ["O", 0.6373, 0.8207, 0.959], ["Zr", 0.3035, 0.0137, 0.9397], ["Zn", 0.5347, 0.3052, 0.6839], ["Zn", 0.3445, 0.9985, 0.618], ["Zr", 0.2234, 0.733, 0.8161], ["O", 0.466, 0.9803, 0.9622], ["O", 0.9018, 0.4337, 0.6534], ["Zn", 0.213, 0.9815, 0.8592], ["Zr", 0.006, 0.838, 0.6354], ["O", 0.8158, 0.7218, 0.6584], ["Zn", 0.5447, 0.8327, 0.7905], ["N", 0.5125, 0.0005, 0.6095], ["O", 0.8499, 0.6749, 0.6078], ["N", 0.4723, 0.347, 0.7198], ["N", 0.4736, 0.4137, 0.779], ["Zn", 0.5002, 0.3384, 0.6265], ["O", 0.3432, 0.661, 0.6072], ["O", 0.9958, 0.2598, 0.9084], ["O", 0.2338, 0.8054, 0.7783], ["N", 0.1087, 0.0383, 0.6589], ["O", 0.6351, 0.6372, 0.7103], ["N", 0.7458, 0.4324, 0.6945], ["Zr", 0.3666, 0.5158, 0.6359], ["Zn", 0.4353, 0.4768, 0.6968], ["O", 0.6563, 0.1361, 0.7139], ["O", 0.206, 0.5389, 0.6525], ["O", 0.1344, 0.9347, 0.9146], ["Zn", 0.4967, 0.0662, 0.8873], ["Zn", 0.6248, 0.6152, 0.838], ["O", 0.9772, 0.2512, 0.6691], ["Zn", 0.1257, 0.7617, 0.8932], ["O", 0.7973, 0.6506, 0.7586], ["Zn", 0.9581, 0.0675, 0.676], ["O", 0.8263, 0.1336, 0.962], ["O", 0.1812, 0.3392, 0.6116], ["Zn", 0.1842, 0.6821, 0.6233], ["N", 0.8594, 0.1946, 0.609], ["Zn", 0.0154, 0.9985, 0.8941], ["Zn", 0.0614, 0.1925, 0.8441], ["O", 0.4847, 0.481, 0.9631], ["Zn", 0.3703, 0.2491, 0.855], ["O", 0.3404, 0.6624, 0.9614], ["Zn", 0.4518, 0.5298, 0.8835], ["O", 0.3373, 0.1697, 0.9638], ["Zr", 0.7288, 0.0316, 0.737], ["N", 0.0894, 0.7464, 0.6676], ["N", 0.9575, 0.2391, 0.8212], ["O", 0.5712, 0.9507, 0.9033], ["Zn", 0.5646, 0.2882, 0.7812], ["O", 0.5843, 0.8727, 0.7036], ["Zr", 0.677, 0.4774, 0.7293], ["Zn", 0.8739, 0.5464, 0.7786], ["N", 0.407, 0.3755, 0.6594], ["Zr", 0.007, 0.3519, 0.6335], ["Zr", 0.3448, 0.4502, 0.806], ["Zn", 0.6536, 0.6375, 0.9488], ["O", 0.2903, 0.8025, 0.9202], ["Zr", 0.5191, 0.0015, 0.6834], ["Zn", 0.9507, 0.6563, 0.8405], ["N", 0.1912, 0.2529, 0.7128], ["O", 0.7829, 0.9574, 0.6567], ["Zr", 0.9843, 0.3038, 0.9452], ["N", 0.0039, 0.4935, 0.9588], ["Zn", 0.9918, 0.8335, 0.9452], ["Zn", 0.6872, 0.8817, 0.8904], ["O", 0.6777, 0.1563, 0.6629], ["O", 0.1592, 0.3347, 0.9634], ["Zn", 0.7984, 0.804, 0.741]]}, "definitions": "The barrier for holes is the channel's valence edge less the insulator's, and that for electrons is the insulator's conduction edge less the channel's. By our own rule, the glass's valence edge passes over one filled level for every 20 anions, which in oxides usually puts it 0.2 to 0.7 eV under the highest, and with nitrogen can put it further. Its conduction edge passes over up to as many empty levels that are spread over fewer than ten atoms.", "run_times": ["r²SCAN and HSE06 on the channel's crystal (4 atoms): 11 s on 16 vCPUs (Intel Xeon).", "melt, quench and vibrations of the glass with PET-MAD, 6 runs (128 atoms): 3,413 to 4,188 s each on 4 vCPUs (AMD EPYC).", "r²SCAN relaxation of the glass in the DFT code, 6 runs (128 atoms): 223 to 521 s each on 16 vCPUs (AMD EPYC).", "levels of the glass in the DFT code, once with HSE06 and twice with dielectric-dependent PBE0, 6 runs (128 atoms): 466 to 621 s each on 16 vCPUs (AMD EPYC).", "melt and quench of the insulator on the channel with PET-MAD, 10 runs (310 atoms): 1,434 to 2,290 s each on 16 vCPUs (AMD EPYC).", "r²SCAN relaxation of the stack in the DFT code, 10 runs (400 atoms): 517 to 1,335 s each on 16 vCPUs (AMD EPYC, Intel Xeon)."]}